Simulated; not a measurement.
{"formula": "Dy3SbO3", "space_group": "C2/m", "property": "infrared spectrum", "method": {"name": "r²SCAN, from the harmonic vibrations at Γ and the Born charges", "program": "our DFT code", "known_error": "In our tests of r²SCAN on 200 measured infrared and Raman lines of 41 crystals, half of the frequencies were within 1.6% and nine in ten within 7%, soft ones worst, but no intensity was compared with a measurement; none of those tests used our PAW files with 4f in the core."}, "notes": ["By symmetry, the optical modes are 14Ag + 7Bg, seen in Raman spectra alone; and 6Au + 12Bu, seen in infrared spectra alone.", "Only a few kinds of bond are examined in naming a mode's motion, so it may also stretch others.", "The lines are at their harmonic, transverse frequencies. Stability away from Γ wasn't calculated. Intensities are areas, averaged over directions and for a mole of the formula as it's written. A relative one has the largest as 100, and is null where symmetry forbids the line. Brackets give the direction of the field that is absorbed. Only the main shares of the kinetic energy are given.", "The values leave out spin–orbit coupling.", "The remaining notes are on the crystal's structure and ground state.", "Dy is calculated as trivalent, with its 4f electrons held in the core, so their moment and levels are left out. Its PAW file is pslibrary's, regenerated with an added f projector that was set by agreement with VASP.", "The ground state's values with spin–orbit coupling are our DFT code's without it, plus the changes that VASP finds in r²SCAN, since our DFT code can't add it with our PAW files that hold 4f electrons in the core."], "structure": {"cell": {"a": 13.045, "b": 3.853, "c": 11.672, "beta": 118.55}, "sites": [["Dy", "4i", 0.1203, 0, 0.4414], ["Dy", "4i", 0.129, 0, 0.9001], ["Dy", "4i", 0.3442, 0, 0.7934], ["Sb", "4i", 0.3802, 0, 0.3189], ["O", "4i", 0.063, 0, 0.195], ["O", "4i", 0.3106, 0, 0.5908], ["O", "4i", 0.3376, 0, 0.9865]], "relaxed_in": "r²SCAN", "starting_structure": "a calculated one from the Materials Project"}, "values": {"infrared_active_lines": 18, "strongest_line_cm-1": 360, "its_intensity_km_per_mol": 1847, "total_intensity_km_per_mol": 7163, "highest_polar_longitudinal_frequency_cm-1": 585, "lines": [{"frequency_cm-1": 53, "symmetry": "Ag", "relative_intensity": null, "raman_active": true, "kinetic_energy": "Dy 81%, Sb 16%"}, {"frequency_cm-1": 69, "symmetry": "Bg", "relative_intensity": null, "raman_active": true, "kinetic_energy": "Dy 56%, Sb 41%"}, {"frequency_cm-1": 73, "symmetry": "Au (∥ b)", "relative_intensity": 0, "raman_active": false, "kinetic_energy": "Dy 95%"}, {"frequency_cm-1": 76, "symmetry": "Bu (⊥ b)", "relative_intensity": 0, "raman_active": false, "kinetic_energy": "Dy 95%"}, {"frequency_cm-1": 82, "symmetry": "Ag", "relative_intensity": null, "raman_active": true, "kinetic_energy": "Dy 91%"}, {"frequency_cm-1": 91, "symmetry": "Bg", "relative_intensity": null, "raman_active": true, "kinetic_energy": "Sb 53%, Dy 46%"}, {"frequency_cm-1": 97, "symmetry": "Au (∥ b)", "relative_intensity": 13, "raman_active": false, "kinetic_energy": "Sb 66%, Dy 33%"}, {"frequency_cm-1": 102, "symmetry": "Ag", "relative_intensity": null, "raman_active": true, "kinetic_energy": "Dy 66%, Sb 26%"}, {"frequency_cm-1": 103, "symmetry": "Bu (⊥ b)", "relative_intensity": 11, "raman_active": false, "kinetic_energy": "Dy 56%, Sb 33%"}, {"frequency_cm-1": 104, "symmetry": "Au (∥ b)", "relative_intensity": 2, "raman_active": false, "kinetic_energy": "Dy 84%"}, {"frequency_cm-1": 110, "symmetry": "Bg", "relative_intensity": null, "raman_active": true, "kinetic_energy": "Dy 94%"}, {"frequency_cm-1": 111, "symmetry": "Bu (⊥ b)", "relative_intensity": 7, "raman_active": false, "kinetic_energy": "Sb 76%, Dy 21%"}, {"frequency_cm-1": 111, "symmetry": "Ag", "relative_intensity": null, "raman_active": true, "kinetic_energy": "Dy 63%, Sb 32%"}, {"frequency_cm-1": 117, "symmetry": "Bg", "relative_intensity": null, "raman_active": true, "kinetic_energy": "Dy 97%"}, {"frequency_cm-1": 125, "symmetry": "Ag", "relative_intensity": null, "raman_active": true, "kinetic_energy": "Sb 63%, Dy 36%"}, {"frequency_cm-1": 126, "symmetry": "Bu (⊥ b)", "relative_intensity": 6, "raman_active": false, "kinetic_energy": "Dy 89%"}, {"frequency_cm-1": 138, "symmetry": "Bu (⊥ b)", "relative_intensity": 3, "raman_active": false, "kinetic_energy": "Dy 48%, Sb 45%"}, {"frequency_cm-1": 145, "symmetry": "Ag", "relative_intensity": null, "raman_active": true, "kinetic_energy": "Sb 45%, Dy 45%"}, {"frequency_cm-1": 156, "symmetry": "Bu (⊥ b)", "relative_intensity": 8, "raman_active": false, "kinetic_energy": "Dy 83%, O 17%"}, {"frequency_cm-1": 164, "symmetry": "Ag", "relative_intensity": null, "raman_active": true, "kinetic_energy": "Dy 84%"}, {"frequency_cm-1": 172, "symmetry": "Ag", "relative_intensity": null, "raman_active": true, "kinetic_energy": "Dy 94%"}, {"frequency_cm-1": 231, "symmetry": "Bu (⊥ b)", "relative_intensity": 15, "raman_active": false, "kinetic_energy": "O 64%, Dy 35%"}, {"frequency_cm-1": 258, "symmetry": "Bu (⊥ b)", "relative_intensity": 33, "raman_active": false, "kinetic_energy": "O 86%", "motion": "stretches Dy–O"}, {"frequency_cm-1": 265, "symmetry": "Ag", "relative_intensity": null, "raman_active": true, "kinetic_energy": "O 69%, Dy 29%"}, {"frequency_cm-1": 331, "symmetry": "Ag", "relative_intensity": null, "raman_active": true, "kinetic_energy": "O 96%", "motion": "stretches Dy–O"}, {"frequency_cm-1": 360, "symmetry": "Au (∥ b)", "relative_intensity": 100, "raman_active": false, "kinetic_energy": "O 93%", "motion": "stretches Dy–O"}, {"frequency_cm-1": 384, "symmetry": "Au (∥ b)", "relative_intensity": 17, "raman_active": false, "kinetic_energy": "O 95%", "motion": "stretches Dy–O"}, {"frequency_cm-1": 385, "symmetry": "Ag", "relative_intensity": null, "raman_active": true, "kinetic_energy": "O 98%", "motion": "stretches Dy–O"}, {"frequency_cm-1": 394, "symmetry": "Bg", "relative_intensity": null, "raman_active": true, "kinetic_energy": "O 98%", "motion": "stretches Dy–O"}, {"frequency_cm-1": 399, "symmetry": "Bg", "relative_intensity": null, "raman_active": true, "kinetic_energy": "O 96%", "motion": "stretches Dy–O"}, {"frequency_cm-1": 401, "symmetry": "Bu (⊥ b)", "relative_intensity": 78, "raman_active": false, "kinetic_energy": "O 96%", "motion": "stretches Dy–O"}, {"frequency_cm-1": 419, "symmetry": "Ag", "relative_intensity": null, "raman_active": true, "kinetic_energy": "O 98%", "motion": "stretches Dy–O"}, {"frequency_cm-1": 422, "symmetry": "Bu (⊥ b)", "relative_intensity": 59, "raman_active": false, "kinetic_energy": "O 94%", "motion": "stretches Dy–O"}, {"frequency_cm-1": 424, "symmetry": "Au (∥ b)", "relative_intensity": 0, "raman_active": false, "kinetic_energy": "O 97%", "motion": "stretches Dy–O"}, {"frequency_cm-1": 482, "symmetry": "Bg", "relative_intensity": null, "raman_active": true, "kinetic_energy": "O 99%", "motion": "stretches Dy–O"}, {"frequency_cm-1": 485, "symmetry": "Bu (⊥ b)", "relative_intensity": 19, "raman_active": false, "kinetic_energy": "O 99%", "motion": "stretches Dy–O"}, {"frequency_cm-1": 490, "symmetry": "Ag", "relative_intensity": null, "raman_active": true, "kinetic_energy": "O 96%", "motion": "stretches Dy–O"}, {"frequency_cm-1": 534, "symmetry": "Bu (⊥ b)", "relative_intensity": 14, "raman_active": false, "kinetic_energy": "O 97%", "motion": "stretches Dy–O"}, {"frequency_cm-1": 552, "symmetry": "Ag", "relative_intensity": null, "raman_active": true, "kinetic_energy": "O 99%", "motion": "stretches Dy–O"}]}, "ground_state": {"method": "r²SCAN", "program": "our DFT code", "energy_above_hull_meV_per_atom": 34, "magnetic_order_without_4f_moments": "none"}, "notes_on_the_results": {"notes": ["The Born charges, as means over directions and each element's atoms, are 4.16 for Dy, −2.95 for Sb and −3.18 for O. A line's dipole needn't follow from the mean Born charges, since their principal values run from 3.01 to 5.01 for Dy, from −4.15 to −2.16 for Sb and from −4.70 to −2.01 for O.", "The remaining notes are on the crystal's structure and ground state.", "At its size, the gap in r²SCAN is typically 20 to 40% too narrow, by our tests, and can be under half the real one."]}, "run_times": {"this_property": ["Our DFT code, r²SCAN DFPT Γ-point phonons, permittivity and Born charges with their ground state (14 atoms, 108 k-points, 1,152-point k-mesh for the field's response in a reduced basis): 23 min on 16 vCPUs (AMD EPYC)."]}}